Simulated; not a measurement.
{"formula": "Ca3Ga2Ge3", "space_group": "Cmcm", "property": "relaxed structure and formation energy", "method": {"name": "r²SCAN", "program": "dft", "known_error": "On alloys and other crystals with few anions or none in our tests, it missed measured formation enthalpies by 0.05 eV per atom and volumes by 1.5% on average. Its competing phases and elements may have used any of our builds. Put on one zero, their energies agreed within 0.13 meV per atom in nine of ten, but about one magnetic run in fifty ended in another state."}, "notes": ["A learned potential took the relaxation's first steps, and DFT finished it. No distortion of lower symmetry was looked for, except any that an order of spins or orbitals brings, so the crystal may be unstable against one.", "The hull is built from a list of measured and predicted phases of these elements, in the same method. Most of those were relaxed by a learned potential and then loosely by DFT, which in a few left the potential's cell as it was.", "The states at the Fermi level are averaged over about 0.1 eV.", "A label such as Ca1 counts that element's sites, in the structure's order.", "The formation energy is relative to fcc Ca, α-Ga and diamond Ge.", "Our list of phases has no other structure of this formula, so none was compared."], "values": {"formation_energy_eV_per_atom": -0.566, "energy_above_hull_meV_per_atom": 87, "cohesive_energy_eV_per_atom": 3.51, "band_gap_eV": 0.0, "states_at_fermi_level_per_eV_per_atom": 0.37, "unenhanced_sommerfeld_coefficient_mJ_per_K2_per_mol_of_atoms": 0.88, "density_g_per_cm3": 4.31, "volume_Å3_per_atom": 23.02, "magnetic_order": "none", "dimensions_of_bonding": 3, "is_polar": false, "nearest_neighbours_Å": {"Ge–Ge": 2.47, "Ga–Ge": 2.54, "Ca–Ga": 2.96, "Ca–Ge": 3.03}, "neighbours": {"Ca1": "4 Ga at 2.96 Å, 5 Ge (1 at 3.14, 2 at 3.25 and 2 at 3.35 Å) and 4 Ca at 3.81 Å", "Ca2": "5 Ge (1 at 3.03, 2 at 3.13 and 2 at 3.14 Å), 4 Ga (1 at 3.17, 2 at 3.35 and 1 at 3.54 Å) and 2 Ca at 3.81 Å [2 more Ge at 3.75 Å]", "Ga": "3 Ge (2 at 2.54 and 1 at 2.55 Å) and 6 Ca at 2.96 to 3.54 Å", "Ge1": "2 Ga at 2.55 Å (94° apart) and 7 Ca (4 at 3.13, 1 at 3.14 and 2 at 3.35 Å)", "Ge2": "1 Ge at 2.47 Å, 2 Ga at 2.54 Å and 4 Ca (1 at 3.03, 2 at 3.14 and 1 at 3.25 Å) [2 more Ca at 3.75 Å]"}, "shortest_distances_of_other_pairs_Å": {"Ga–Ga": 3.74}, "lowest_mixture_of_other_formulas": [{"formula": "CaGaGe", "space_group": "P6_3/mmc", "share_of_atoms": 0.75, "formation_energy_eV_per_atom": -0.619, "structure_is_from": "the Materials Project"}, {"formula": "CaGe", "space_group": "Cmcm", "share_of_atoms": 0.25, "formation_energy_eV_per_atom": -0.757, "structure_is_from": "the Materials Project"}], "energy_above_that_mixture_meV_per_atom": 87}, "structure": {"cell": {"a": 4.281, "b": 11.442, "c": 15.041}, "sites": [["Ca", "4c", 0, 0.0466, 0.25], ["Ca", "8f", 0, 0.3436, 0.1081], ["Ga", "8f", 0, 0.3801, 0.6258], ["Ge", "4c", 0, 0.7721, 0.25], ["Ge", "8f", 0, 0.096, 0.0373]], "relaxed_in": "r²SCAN", "before_relaxation": {"source": "a calculated one from the Alexandria database", "space_group": "Cmcm", "cell": {"a": 4.329, "b": 11.482, "c": 15.128}, "sites": [["Ca", "4c", 0, 0.0518, 0.25], ["Ca", "8f", 0, 0.3471, 0.1096], ["Ga", "8f", 0, 0.3766, 0.6247], ["Ge", "4c", 0, 0.7777, 0.25], ["Ge", "8f", 0, 0.1001, 0.0339]]}}, "notes_on_the_results": {"notes": ["No moments survive from a start with parallel spins."]}, "run_times": {"relaxation_and_ground_state": ["The learned potential PET-MAD, first guess at the structure, which DFT may not use (16 atoms): 11 s on 4 vCPUs (AMD EPYC).", "r²SCAN single point, 2 runs (16 atoms): 17 s (96 k-points, light settings) and 22 s (24 k-points, spin-polarised) on 4 vCPUs.", "r²SCAN single point, 2 runs (16 atoms): 13 s (288 k-points) and 15 s (96 k-points, spin-polarised, light settings) on 16 vCPUs (AMD EPYC).", "r²SCAN relaxation (16 atoms, 120 k-points, 7 steps): 16 s on 16 vCPUs (AMD EPYC).", "r²SCAN single point with band energies (16 atoms, 180 k-points, bands at 130 k-points): 25 s on 16 vCPUs (AMD EPYC).", "Together these used 22 vCPU-minutes."]}}